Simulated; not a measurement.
{"series": "The resistivity of Se in place of an atom in conductors for wiring", "what_changes": "the conductor, and the site in a compound", "about": "These values are gathered from the members' own records, and the series may have further members that aren't given here. A pair of members is compared in the methods that have both. The methods disagree on it if two put it in opposite orders, each by more than any stated margin, and it's otherwise too close to tell if one is within that margin. Signs are counted likewise. A percentage is null where the mean size is within the margin. Agreement between methods doesn't show that they're right.", "quantities": [{"quantity": "the added resistivity in the dilute limit, in µΩ·cm per at.%, as a mean over directions", "methods_and_checks": ["The cold residual resistivity of a lone relaxed defect, by plane-wave PAW DFT, with no spin–orbit coupling. This method passed its lab check on elemental metals. The main method differed from the measured residual resistivities of 67 solutes and vacancies, in 12 elemental metals, by 30% on average, where our limit for passing is 35%. The 6 vacancies were off by a factor of 1.6 on average (5 too high), and the 12 solutes in cobalt by a factor of 1.6 on average (11 too low). The worst was a magnetic solute, too low by a factor of 4.9 in r²SCAN, but within a quarter in three other functionals. The main method differed from 6 less certain values, among them Ru's only two, by a factor of 2.3 on average. We found no measurement for Rh, Ir or a compound."], "members": [{"member": "Cu: Se on the Cu site", "r²SCAN": 8.67, "PBEsol": 8.56, "RPBE": 8.8, "LAK": 8.89}, {"member": "Ir: Se on the Ir site", "r²SCAN": 5.18, "PBEsol": 5.07, "RPBE": 5.09, "LAK": 5.33}, {"member": "Mo: Se on the Mo site", "r²SCAN": 8.12, "PBEsol": 7.51, "RPBE": 8.09, "LAK": 9.01}, {"member": "Rh: Se on the Rh site", "r²SCAN": 4.26, "PBEsol": 4.35, "RPBE": 4.35, "LAK": 4.2}, {"member": "Ru: Se on the Ru site", "r²SCAN": 9.59, "PBEsol": 9.69, "RPBE": 9.9, "LAK": 9.7}, {"member": "Ta: Se on the Ta site", "r²SCAN": 6.59, "PBEsol": 6.2, "RPBE": 6.68, "LAK": 7.45}, {"member": "Al: Se on the Al site", "r²SCAN": 3.74, "PBEsol": 3.05, "RPBE": 3.05, "LAK": 3.89}, {"member": "Co: Se on the Co site"}, {"member": "Nb: Se on the Nb site", "r²SCAN": 5.47, "PBEsol": 5.26, "RPBE": 5.51, "LAK": 5.9}, {"member": "W: Se on the W site", "note": "Spin–orbit coupling, which these values lack, raises the small cell's by 59%.", "r²SCAN": 10.7, "PBEsol": 9.02, "RPBE": 9.59, "LAK": 12.5}]}]}